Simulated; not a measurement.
{"formula": "La4AuAsSe2", "space_group": "P2/m", "property": "electric field gradients and quadrupole couplings", "method": {"name": "r²SCAN+rVV10", "program": "dft", "known_error": "These runs use's own PAW data, which differ from the ground state's."}, "notes": ["The gradients are for atoms at rest. Vzz is the tensor's principal value of largest size. A coupling is the size of eQVzz/h, for the isotope's tabulated quadrupole moment Q (Stone, IAEA, INDC(NDS)-0833, 2021). A site's number counts its element's sites in the structure's order.", "Spin–orbit coupling is left out, which can move the gradients at and beside Au. In our tests it moved some heavy elements' by next to nothing, and Bi's in Bi₂Se₃ by over half."], "caution": "Some of these results are doubtful; see the notes after them.", "values": {"sites": {"La1": {"Vzz_1e21_V_per_m2": 1.55, "asymmetry": 0.58, "isotope": "139La", "quadrupole_coupling_size_MHz": 7.7, "highest_NQR_line_MHz": 1.59}, "La2": {"Vzz_1e21_V_per_m2": -3.17, "asymmetry": 0.64, "isotope": "139La", "quadrupole_coupling_size_MHz": 15.8, "highest_NQR_line_MHz": 3.23}, "Au": {"Vzz_1e21_V_per_m2": -11.9, "asymmetry": 0.94, "Vzz_axis": "along a", "isotope": "197Au", "quadrupole_coupling_size_MHz": 157, "highest_NQR_line_MHz": 89.7}, "As": {"Vzz_1e21_V_per_m2": 1.11, "asymmetry": 0.87, "isotope": "75As", "quadrupole_coupling_size_MHz": 8.33, "highest_NQR_line_MHz": 4.66}, "Se1": {"Vzz_1e21_V_per_m2": -1.71, "asymmetry": 0.75}, "Se2": {"Vzz_1e21_V_per_m2": -1.34, "asymmetry": 0.48}}}, "structure": {"cell": {"a": 7.555, "b": 4.292, "c": 7.56, "beta": 109.06}, "sites": [["La", "2m", 0.2467, 0, 0.7432], ["La", "2n", 0.2478, 0.5, 0.2518], ["Au", "1a", 0, 0, 0], ["As", "1f", 0, 0.5, 0.5], ["Se", "1e", 0.5, 0.5, 0], ["Se", "1g", 0.5, 0, 0.5]], "relaxed_in": "r²SCAN+rVV10", "starting_structure": "a calculated one from the Alexandria database"}, "ground_state": {"method": "r²SCAN+rVV10", "program": "dft", "energy_above_hull_meV_per_atom": 71, "magnetic_order": "none"}, "notes_on_the_results": {"notes": ["By Löwdin's projections in the DFT code, Au's d orbitals hold 9.57 electrons, and dxy + dx²−y² − (dxz + dyz)/2 − dz² is 0.00, with z along the axis of Vzz. These counts move charge from anions to cations, so they compare only between sites with like neighbours, and to about 0.03 electron. A positive imbalance makes Vzz more positive, but uneven p orbitals, which aren't counted, often outweigh it.", "The gradient at Au is less sure than the known error says. Those of linear gold(I) were 11 to 38% too small, and those of square-planar gold(III) up to 1.9 mm/s off, most of all where the measured one is near zero.", "At La1, La2, As, Se1 and Se2, a coarser mesh of k-points may change the gradient by up to a quarter, or by 0.04 × 10²¹ V/m² where it is small.", "Where the asymmetry is near 1, Vzz's sign and axis say little."]}, "run_times": {"this_property": ["r²SCAN+rVV10 single point with electric field gradients (8 atoms, 1,760 k-points): 2.0 min on 16 vCPUs (Intel Xeon).", "r²SCAN+rVV10 single point with electric field gradients on a coarser k-mesh as a check (8 atoms, 864 k-points): 70 s on 4 vCPUs (Intel Xeon).", "r²SCAN+rVV10 single point (8 atoms, 384 k-points): 31 s on 16 vCPUs (AMD EPYC).", "Together these used 45 vCPU-minutes."]}}